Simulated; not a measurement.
{"material": "Zn on GaSb(110)", "family": "semiconductors under one contact", "design": {"semiconductor": "GaSb", "face": "(110)", "contact": "Zn"}, "name": "Zn on GaSb(110)", "semiconductor": "GaSb", "semiconductor_face": "(110)", "contact": "Zn", "contact_structure": "hcp", "contact_space_group": "P6_3/mmc", "spin": "none, so any magnetic order is left out", "terminating_element": null, "segregated_element": null, "method": "Periodic cells of alternating semiconductor and contact, each with two interfaces and its own orientation of the contact, which takes the strain. The learned potential PET-MAD chose each cell's endings and arrangement. Our DFT code then relaxed all but the semiconductor's middle in r²SCAN (PAW, 480 eV). A barrier joins r²SCAN's Fermi level to the bulk's HSE06 band edges through the electrostatic potential in that middle, with spin–orbit coupling in the valence edge. It and the interface energy are means of the cell's two interfaces. The interface energy is against the bulk semiconductor and the strained contact, whose strain energy is the learned potential's, at the chemical potentials given, which are in the middle of any range that is left free, and against the pure element for any added atoms. That with no reservoir has each cell at the potentials that favour it least, of those that the two crystals allow. A relaxation has settled once its forces are under 0.12 eV/Å and the next step promises under 0.03 eV, or once they are under 0.35 eV/Å and two steps have gained under 0.03 eV.", "check_against_measurements": {"summary": "The calculated electron barriers were compared with 84 published values, for cleanly laid metals and a few silicides on 16 semiconductors, and their difference between two semiconductors under one contact was 0.42 eV off (root mean square), or 0.38 eV without two partly finished cases. Diamond, SiC, GaN and ZnO were then set aside, as their barriers had been 0.6 to 1.2 eV off in separate checks of changing the contact, and on the other eleven it was 0.30 eV off, against 0.58 eV for predicting none, with barriers that were 0.16 eV too low on average, and nearly 0.4 eV on ZnS, ZnTe and CdTe. The difference between two contacts on one III–V crystal was worse than predicting none, and so was that between two nitrides or other such compounds on Si or Ge. On Ge, counting a later comparison, six of the seven contacts that were calculated under 0.35 eV measure 0.49 to 0.60. The ordered alloys, InAs, GaSb, AlSb, AlP, BP, BAs, BeTe, CdSe, the polar faces of CdS, compound contacts on any of these but Si and Ge, hole barriers, interface energies and the effect of changing the face are unchecked.", "properties": {"electron barrier": {"bar": "missed, with an error in a change of 0.42 eV, against a bar of 0.40 and 1.50 for predicting no change, once two partly finished cases are counted", "least_change_taken_as_resolved": "0.45 eV"}}, "failed": {"a barrier's change between two contacts on one III–V crystal": "an error in a change of 0.22 eV, against a bar of 0.40 and 0.17 for predicting no change", "a barrier's change between two nitrides or other such compounds on Si or Ge": "an error in a change of 0.36 eV, against a bar of 0.40 and 0.26 for predicting no change"}}, "notes": ["every interface is clean and at 0 K; the search lets the outer 3 to 4 Å of each crystal mix, which for a reactive metal can take up most or all of the contact, as that may be only 11 Å thick", "the search is short and can miss the lowest arrangement, and the barriers have no image lowering or band bending", "the k-mesh is shifted to leave out the zone's centre, so states at a band's very edge aren't sampled; a negative barrier means that the Fermi level lies in the band, and its size is rough", "VASP supplied the band edges' small steps from the k-mesh to the true extrema, and the spin–orbit shift"], "caution": "Some of these results are doubtful; see the notes after them.", "electron_barrier_eV": 0.46, "hole_barrier_eV": 0.07, "hse06_band_gap_eV": 0.54, "interface_energy_J_per_m2": 0.64, "interface_energy_with_no_reservoir_J_per_m2": 0.64, "values_are": "means over the cells", "cells_without_a_result": 0, "barrier_standard_error_eV": 0.08, "barrier_standard_error_is": "from the 0.14 eV by which such a contact's cells usually scatter", "chemical_potentials_against_the_elements_eV": {"Ga": -0.23, "Sb": -0.23, "Zn": 0.0}, "cells": [{"contact_face": "(0001)", "contact_strains_percent": [-4.8, -6.7], "area_angstrom2": 106.4, "formula": "Ga52Sb52Zn120", "electron_barrier_eV": 0.43, "hole_barrier_eV": 0.1, "interface_energy_J_per_m2": 0.47, "k_mesh": [4, 2, 1], "largest_force_eV_per_angstrom": 0.046, "relaxation_settled": true, "thickest_mixed_layer_angstrom": 0.0, "contact_atoms": 120, "contact_atoms_over_3.6_angstrom_from_the_semiconductors": 80, "structure_from_the_learned_potential": {"lattice_angstrom": [[8.672, 0.0, 0.0], [0.0, 12.264, 0.0], [1.286, 1.867, 45.009]], "species": ["Zn", "Zn", "Zn", "Zn", "Zn", "Zn", "Zn", "Zn", "Zn", "Zn", "Zn", "Zn", "Zn", "Zn", "Zn", "Zn", "Zn", "Zn", "Zn", "Zn", "Zn", "Zn", "Zn", "Zn", "Zn", "Zn", "Zn", "Zn", "Zn", "Zn", "Zn", "Zn", "Zn", "Zn", "Zn", "Zn", "Zn", "Zn", "Zn", "Zn", "Ga", "Ga", "Ga", "Ga", "Sb", "Sb", "Sb", "Sb", "Sb", "Sb", "Sb", "Sb", "Ga", "Ga", "Ga", "Ga", "Ga", "Ga", "Ga", "Ga", "Sb", "Sb", "Sb", "Sb", "Sb", "Sb", "Sb", "Sb", "Ga", "Ga", "Ga", "Ga", "Sb", "Sb", "Sb", "Sb", "Ga", "Ga", "Ga", "Ga", "Sb", "Sb", "Sb", "Sb", "Ga", "Ga", "Ga", "Ga", "Sb", "Sb", "Sb", "Sb", "Ga", "Ga", "Ga", "Ga", "Sb", "Sb", "Sb", "Sb", "Ga", "Ga", "Ga", "Ga", "Sb", "Sb", "Sb", "Sb", "Ga", "Ga", "Ga", "Ga", "Ga", "Ga", "Ga", "Sb", "Ga", "Sb", "Sb", "Sb", "Sb", "Sb", "Ga", "Ga", "Sb", "Sb", "Ga", "Ga", "Ga", "Ga", "Sb", "Sb", "Ga", "Ga", "Sb", "Sb", "Sb", "Sb", "Sb", "Sb", "Ga", "Ga", "Ga", "Ga", "Zn", "Zn", "Zn", "Zn", "Zn", "Zn", "Zn", "Zn", "Zn", "Zn", "Zn", "Zn", "Zn", "Zn", "Zn", "Zn", "Zn", "Zn", "Zn", "Zn", "Zn", "Zn", "Zn", "Zn", "Zn", "Zn", "Zn", "Zn", "Zn", "Zn", "Zn", "Zn", "Zn", "Zn", "Zn", "Zn", "Zn", "Zn", "Zn", "Zn", "Zn", "Zn", "Zn", "Zn", "Zn", "Zn", "Zn", "Zn", "Zn", "Zn", "Zn", "Zn", "Zn", "Zn", "Zn", "Zn", "Zn", "Zn", "Zn", "Zn", "Zn", "Zn", "Zn", "Zn", "Zn", "Zn", "Zn", "Zn", "Zn", "Zn", "Zn", "Zn", "Zn", "Zn", "Zn", "Zn", "Zn", "Zn", "Zn", "Zn"], "cartesian_positions_angstrom": [[4.365, 7.659, -17.861], [0.029, 7.659, -17.861], [2.185, 6.269, -17.528], [6.521, 6.268, -17.527], [4.338, 2.703, -17.788], [0.002, 2.703, -17.789], [2.146, 11.115, -17.543], [6.482, 11.115, -17.543], [2.153, 1.392, -17.333], [6.489, 1.392, -17.333], [4.324, 0.169, -17.032], [-0.012, 0.169, -17.032], [0.026, 5.108, -16.997], [4.362, 5.108, -16.997], [6.53, 8.706, -16.859], [2.194, 8.706, -16.86], [0.031, 9.968, -16.654], [4.367, 9.968, -16.654], [6.495, 3.813, -16.641], [2.159, 3.813, -16.641], [3.35, 6.887, -15.267], [7.686, 6.888, -15.267], [7.759, 2.076, -15.08], [3.423, 2.076, -15.081], [5.507, 0.744, -14.663], [1.171, 0.744, -14.663], [3.284, 11.72, -14.588], [7.62, 11.72, -14.588], [5.443, 8.095, -14.515], [1.107, 8.095, -14.514], [1.193, 5.603, -14.609], [5.529, 5.603, -14.609], [1.098, 10.579, -13.932], [3.379, 4.47, -14.093], [5.434, 10.579, -13.932], [7.715, 4.471, -14.092], [7.598, 9.236, -14.081], [3.262, 9.236, -14.081], [5.542, 3.162, -13.947], [1.206, 3.162, -13.947], [4.356, 12.265, -12.035], [0.02, 12.265, -12.035], [8.675, 5.984, -12.08], [4.339, 5.984, -12.08], [6.55, 7.651, -11.935], [2.214, 7.652, -11.935], [6.5, 1.622, -11.902], [2.163, 1.622, -11.902], [8.651, 10.742, -9.821], [4.316, 10.741, -9.818], [4.365, 4.612, -9.769], [0.029, 4.61, -9.768], [2.146, 9.206, -9.775], [6.484, 9.206, -9.775], [6.528, 3.095, -9.696], [2.193, 3.096, -9.696], [8.677, 12.246, -7.614], [4.341, 12.247, -7.613], [4.34, 6.143, -7.598], [8.676, 6.144, -7.598], [6.505, 7.68, -7.593], [2.17, 7.681, -7.593], [2.174, 1.518, -7.574], [6.512, 1.517, -7.573], [0.0, 10.731, -5.42], [0.0, 4.599, -5.42], [4.336, 10.731, -5.42], [4.336, 4.599, -5.42], [2.168, 3.066, -5.42], [2.168, 9.198, -5.42], [6.504, 3.066, -5.42], [6.504, 9.198, -5.42], [2.168, 1.533, -3.252], [2.168, 7.665, -3.252], [6.504, 1.533, -3.252], [6.504, 7.665, -3.252], [4.336, 6.132, -3.252], [4.336, 0.0, -3.252], [0.0, 6.132, -3.252], [0.0, 0.0, -3.252], [4.336, 4.599, -1.084], [4.336, 10.731, -1.084], [0.0, 4.599, -1.084], [0.0, 10.731, -1.084], [6.504, 9.198, -1.084], [6.504, 3.066, -1.084], [2.168, 9.198, -1.084], [2.168, 3.066, -1.084], [6.504, 7.665, 1.084], [6.504, 1.533, 1.084], [2.168, 7.665, 1.084], [2.168, 1.533, 1.084], [0.0, 0.0, 1.084], [0.0, 6.132, 1.084], [4.336, 0.0, 1.084], [4.336, 6.132, 1.084], [0.0, 10.731, 3.252], [0.0, 4.599, 3.252], [4.336, 10.731, 3.252], [4.336, 4.599, 3.252], [2.168, 3.066, 3.252], [2.168, 9.198, 3.252], [6.504, 3.066, 3.252], [6.504, 9.198, 3.252], [2.168, 1.533, 5.42], [2.168, 7.665, 5.42], [6.504, 1.533, 5.42], [6.504, 7.665, 5.42], [4.336, 6.132, 5.42], [4.336, 0.0, 5.42], [0.0, 6.132, 5.42], [0.0, 0.0, 5.42], [6.501, 9.2, 7.588], [6.498, 3.071, 7.586], [2.165, 9.2, 7.588], [4.334, 10.737, 7.596], [2.163, 3.069, 7.587], [8.667, 10.736, 7.595], [8.668, 4.601, 7.6], [4.329, 4.602, 7.601], [6.496, 7.656, 9.745], [2.159, 7.655, 9.745], [8.662, 12.276, 9.77], [4.325, 12.277, 9.77], [2.159, 1.552, 9.762], [6.496, 1.552, 9.76], [8.666, 6.119, 9.794], [4.33, 6.119, 9.794], [2.133, 9.204, 11.891], [6.469, 9.206, 11.891], [8.635, 10.728, 11.931], [4.296, 10.729, 11.932], [2.181, 3.088, 11.934], [6.517, 3.087, 11.933], [0.01, 4.617, 12.005], [4.349, 4.618, 12.004], [2.141, 7.728, 14.099], [6.479, 7.729, 14.098], [2.14, 1.542, 14.098], [6.476, 1.542, 14.097], [0.023, 12.15, 14.189], [4.358, 12.15, 14.19], [4.288, 6.097, 14.256], [8.624, 6.097, 14.256], [3.142, 9.248, 16.168], [7.478, 9.248, 16.169], [7.592, 4.422, 16.166], [3.256, 4.421, 16.167], [1.09, 3.075, 16.211], [5.426, 3.075, 16.209], [0.972, 10.561, 16.172], [5.308, 10.561, 16.174], [7.508, 11.731, 16.59], [3.172, 11.73, 16.591], [3.259, 1.954, 16.807], [7.595, 1.955, 16.806], [5.408, 5.532, 16.911], [1.072, 5.532, 16.911], [3.181, 6.843, 16.882], [7.516, 6.843, 16.882], [5.294, 8.166, 17.214], [0.959, 8.166, 17.213], [5.393, 0.682, 17.387], [1.057, 0.682, 17.386], [6.49, 9.928, 18.788], [2.154, 9.928, 18.789], [8.58, 3.826, 18.903], [4.244, 3.827, 18.904], [2.07, 2.544, 19.118], [6.405, 2.543, 19.117], [4.281, 11.218, 19.06], [8.617, 11.218, 19.06], [4.303, 6.294, 19.276], [8.639, 6.293, 19.275], [2.186, 7.538, 19.794], [6.522, 7.537, 19.793], [2.093, 4.961, 19.782], [6.429, 4.961, 19.781], [8.695, 8.793, 19.75], [4.36, 8.793, 19.751], [2.099, 0.024, 19.86], [6.435, 0.024, 19.86], [8.576, 1.451, 19.842], [4.24, 1.451, 19.843], [3.494, 4.999, 22.051], [7.83, 4.999, 22.05], [5.619, 6.274, 21.941], [3.446, 7.425, 22.809], [1.283, 6.274, 21.941], [7.782, 7.425, 22.809], [5.599, 8.7, 22.283], [3.436, 9.901, 21.878], [1.263, 8.7, 22.283], [7.772, 9.901, 21.877], [5.634, 11.17, 22.458], [3.518, 0.115, 22.057], [1.297, 11.17, 22.457], [7.854, 0.115, 22.057], [5.696, 1.386, 22.026], [3.497, 2.533, 22.848], [1.36, 1.386, 22.026], [7.832, 2.534, 22.848], [5.663, 3.797, 22.236], [1.327, 3.797, 22.236], [4.437, 4.109, 24.743], [8.772, 4.109, 24.743], [6.591, 5.407, 24.495], [4.417, 6.458, 25.601], [2.255, 5.407, 24.495], [8.753, 6.459, 25.601], [6.575, 7.774, 25.28], [4.429, 8.971, 24.717], [2.239, 7.774, 25.279], [8.765, 8.971, 24.717], [6.62, 10.237, 24.679], [4.445, 11.4, 25.529], [2.284, 10.237, 24.68], [8.781, 11.4, 25.529], [6.622, 0.459, 24.548], [4.472, 1.623, 25.273], [2.286, 0.459, 24.547], [8.808, 1.622, 25.272], [6.607, 2.904, 25.344], [2.27, 2.904, 25.344]]}, "structure_relaxed_in_r2scan": {"lattice_angstrom": [[8.672, 0.0, 0.0], [0.0, 12.264, 0.0], [1.308, 1.783, 45.101]], "species": ["Zn", "Zn", "Zn", "Zn", "Zn", "Zn", "Zn", "Zn", "Zn", "Zn", "Zn", "Zn", "Zn", "Zn", "Zn", "Zn", "Zn", "Zn", "Zn", "Zn", "Zn", "Zn", "Zn", "Zn", "Zn", "Zn", "Zn", "Zn", "Zn", "Zn", "Zn", "Zn", "Zn", "Zn", "Zn", "Zn", "Zn", "Zn", "Zn", "Zn", "Ga", "Ga", "Ga", "Ga", "Sb", "Sb", "Sb", "Sb", "Sb", "Sb", "Sb", "Sb", "Ga", "Ga", "Ga", "Ga", "Ga", "Ga", "Ga", "Ga", "Sb", "Sb", "Sb", "Sb", "Sb", "Sb", "Sb", "Sb", "Ga", "Ga", "Ga", "Ga", "Sb", "Sb", "Sb", "Sb", "Ga", "Ga", "Ga", "Ga", "Sb", "Sb", "Sb", "Sb", "Ga", "Ga", "Ga", "Ga", "Sb", "Sb", "Sb", "Sb", "Ga", "Ga", "Ga", "Ga", "Sb", "Sb", "Sb", "Sb", "Ga", "Ga", "Ga", "Ga", "Sb", "Sb", "Sb", "Sb", "Ga", "Ga", "Ga", "Ga", "Ga", "Ga", "Ga", "Sb", "Ga", "Sb", "Sb", "Sb", "Sb", "Sb", "Ga", "Ga", "Sb", "Sb", "Ga", "Ga", "Ga", "Ga", "Sb", "Sb", "Ga", "Ga", "Sb", "Sb", "Sb", "Sb", "Sb", "Sb", "Ga", "Ga", "Ga", "Ga", "Zn", "Zn", "Zn", "Zn", "Zn", "Zn", "Zn", "Zn", "Zn", "Zn", "Zn", "Zn", "Zn", "Zn", "Zn", "Zn", "Zn", "Zn", "Zn", "Zn", "Zn", "Zn", "Zn", "Zn", "Zn", "Zn", "Zn", "Zn", "Zn", "Zn", "Zn", "Zn", "Zn", "Zn", "Zn", "Zn", "Zn", "Zn", "Zn", "Zn", "Zn", "Zn", "Zn", "Zn", "Zn", "Zn", "Zn", "Zn", "Zn", "Zn", "Zn", "Zn", "Zn", "Zn", "Zn", "Zn", "Zn", "Zn", "Zn", "Zn", "Zn", "Zn", "Zn", "Zn", "Zn", "Zn", "Zn", "Zn", "Zn", "Zn", "Zn", "Zn", "Zn", "Zn", "Zn", "Zn", "Zn", "Zn", "Zn", "Zn"], "cartesian_positions_angstrom": [[4.396, 7.767, -17.908], [0.06, 7.767, -17.908], [2.2, 6.322, -17.577], [6.536, 6.322, -17.577], [4.338, 2.78, -17.878], [0.001, 2.78, -17.878], [2.157, 11.107, -17.514], [6.493, 11.107, -17.514], [2.146, 1.459, -17.547], [6.482, 1.46, -17.547], [4.299, 0.201, -17.158], [-0.038, 0.201, -17.158], [0.021, 5.16, -17.017], [4.357, 5.16, -17.017], [6.568, 8.715, -16.811], [2.232, 8.715, -16.811], [0.07, 10.012, -16.515], [4.406, 10.012, -16.515], [6.476, 3.824, -16.64], [2.14, 3.824, -16.64], [3.354, 6.872, -15.255], [7.69, 6.872, -15.255], [7.802, 2.055, -15.181], [3.466, 2.055, -15.181], [5.571, 0.707, -14.948], [1.235, 0.707, -14.948], [3.327, 11.733, -14.534], [7.663, 11.733, -14.534], [5.452, 8.085, -14.488], [1.116, 8.085, -14.488], [1.212, 5.572, -14.661], [5.549, 5.572, -14.66], [1.124, 10.599, -13.888], [3.406, 4.435, -14.086], [5.46, 10.599, -13.888], [7.742, 4.435, -14.085], [7.605, 9.225, -14.089], [3.269, 9.225, -14.089], [5.602, 3.087, -13.971], [1.266, 3.087, -13.971], [4.356, 12.3, -12.034], [0.02, 12.3, -12.034], [8.63, 5.914, -12.044], [4.294, 5.914, -12.044], [6.503, 7.564, -11.9], [2.167, 7.564, -11.9], [6.489, 1.639, -11.864], [2.153, 1.639, -11.864], [8.615, 10.733, -9.84], [4.279, 10.733, -9.84], [4.353, 4.586, -9.722], [0.017, 4.585, -9.722], [2.107, 9.192, -9.784], [6.443, 9.192, -9.784], [6.518, 3.074, -9.647], [2.183, 3.074, -9.647], [8.663, 12.226, -7.619], [4.327, 12.226, -7.619], [4.329, 6.156, -7.584], [8.665, 6.155, -7.584], [6.493, 7.683, -7.592], [2.157, 7.683, -7.592], [2.162, 1.49, -7.55], [6.498, 1.49, -7.55], [0.0, 10.731, -5.42], [0.0, 4.599, -5.42], [4.336, 10.731, -5.42], [4.336, 4.599, -5.42], [2.168, 3.066, -5.42], [2.168, 9.198, -5.42], [6.504, 3.066, -5.42], [6.504, 9.198, -5.42], [2.168, 1.533, -3.252], [2.168, 7.665, -3.252], [6.504, 1.533, -3.252], [6.504, 7.665, -3.252], [4.336, 6.132, -3.252], [4.336, 0.0, -3.252], [0.0, 6.132, -3.252], [0.0, 0.0, -3.252], [4.336, 4.599, -1.084], [4.336, 10.731, -1.084], [0.0, 4.599, -1.084], [0.0, 10.731, -1.084], [6.504, 9.198, -1.084], [6.504, 3.066, -1.084], [2.168, 9.198, -1.084], [2.168, 3.066, -1.084], [6.504, 7.665, 1.084], [6.504, 1.533, 1.084], [2.168, 7.665, 1.084], [2.168, 1.533, 1.084], [0.0, 0.0, 1.084], [0.0, 6.132, 1.084], [4.336, 0.0, 1.084], [4.336, 6.132, 1.084], [0.0, 10.731, 3.252], [0.0, 4.599, 3.252], [4.336, 10.731, 3.252], [4.336, 4.599, 3.252], [2.168, 3.066, 3.252], [2.168, 9.198, 3.252], [6.504, 3.066, 3.252], [6.504, 9.198, 3.252], [2.168, 1.533, 5.42], [2.168, 7.665, 5.42], [6.504, 1.533, 5.42], [6.504, 7.665, 5.42], [4.336, 6.132, 5.42], [4.336, 0.0, 5.42], [0.0, 6.132, 5.42], [0.0, 0.0, 5.42], [6.496, 9.204, 7.577], [6.492, 3.071, 7.576], [2.16, 9.204, 7.577], [4.329, 10.734, 7.589], [2.156, 3.071, 7.576], [8.665, 10.734, 7.589], [8.66, 4.599, 7.594], [4.324, 4.599, 7.594], [6.479, 7.656, 9.729], [2.143, 7.656, 9.729], [8.654, 12.272, 9.758], [4.318, 12.272, 9.758], [2.153, 1.539, 9.739], [6.489, 1.539, 9.739], [8.651, 6.132, 9.768], [4.315, 6.132, 9.768], [2.102, 9.191, 11.876], [6.438, 9.191, 11.876], [8.603, 10.717, 11.912], [4.267, 10.717, 11.912], [2.177, 3.105, 11.874], [6.513, 3.105, 11.874], [0.01, 4.629, 11.968], [4.346, 4.629, 11.968], [2.136, 7.704, 14.082], [6.472, 7.705, 14.082], [2.078, 1.55, 14.017], [6.414, 1.55, 14.017], [-0.039, 12.175, 14.144], [4.297, 12.175, 14.144], [4.272, 6.085, 14.239], [8.608, 6.085, 14.239], [3.112, 9.166, 16.163], [7.448, 9.166, 16.163], [7.596, 4.474, 16.108], [3.26, 4.473, 16.108], [1.121, 3.091, 16.157], [5.457, 3.091, 16.157], [0.955, 10.538, 16.114], [5.291, 10.538, 16.114], [7.498, 11.707, 16.547], [3.162, 11.707, 16.547], [3.294, 1.976, 16.806], [7.63, 1.976, 16.806], [5.392, 5.558, 16.881], [1.056, 5.558, 16.881], [3.144, 6.818, 17.316], [7.48, 6.818, 17.316], [5.269, 8.155, 17.211], [0.933, 8.155, 17.211], [5.409, 0.671, 17.297], [1.073, 0.671, 17.297], [6.518, 9.929, 18.745], [2.182, 9.929, 18.745], [8.578, 3.911, 18.831], [4.242, 3.911, 18.831], [2.05, 2.597, 18.999], [6.386, 2.597, 18.999], [4.294, 11.254, 18.983], [8.63, 11.254, 18.983], [4.37, 6.329, 19.565], [8.706, 6.329, 19.565], [2.246, 7.657, 19.997], [6.583, 7.657, 19.997], [2.128, 4.956, 19.843], [6.464, 4.956, 19.842], [8.746, 8.908, 19.838], [4.41, 8.908, 19.839], [2.091, 0.067, 19.785], [6.427, 0.067, 19.785], [8.569, 1.516, 19.75], [4.233, 1.516, 19.75], [3.557, 4.948, 22.051], [7.893, 4.948, 22.051], [5.664, 6.254, 22.004], [3.498, 7.391, 22.815], [1.328, 6.254, 22.004], [7.834, 7.391, 22.815], [5.659, 8.698, 22.448], [3.502, 9.899, 22.054], [1.323, 8.698, 22.448], [7.838, 9.899, 22.053], [5.7, 11.214, 22.421], [3.585, 0.125, 21.874], [1.364, 11.214, 22.421], [7.921, 0.125, 21.874], [5.742, 1.435, 21.95], [3.562, 2.47, 22.844], [1.406, 1.435, 21.95], [7.898, 2.47, 22.844], [5.739, 3.801, 22.531], [1.403, 3.801, 22.531], [4.385, 4.091, 24.809], [8.721, 4.091, 24.809], [6.577, 5.406, 24.53], [4.404, 6.433, 25.684], [2.241, 5.406, 24.53], [8.74, 6.433, 25.684], [6.544, 7.741, 25.338], [4.385, 8.929, 24.828], [2.208, 7.741, 25.338], [8.721, 8.929, 24.828], [6.57, 10.215, 24.646], [4.4, 11.362, 25.541], [2.234, 10.215, 24.646], [8.736, 11.362, 25.54], [6.608, 0.438, 24.566], [4.44, 1.592, 25.415], [2.272, 0.438, 24.566], [8.776, 1.592, 25.415], [6.554, 2.878, 25.247], [2.218, 2.878, 25.246]]}}, {"contact_face": "(0001)", "contact_strains_percent": [3.7, -4.8], "area_angstrom2": 106.4, "formula": "Ga48Sb48Zn108", "electron_barrier_eV": 0.5, "hole_barrier_eV": 0.04, "interface_energy_J_per_m2": 0.74, "k_mesh": [4, 2, 1], "largest_force_eV_per_angstrom": 0.049, "relaxation_settled": true, "thickest_mixed_layer_angstrom": 0.0, "contact_atoms": 108, "contact_atoms_over_3.6_angstrom_from_the_semiconductors": 77, "structure_from_the_learned_potential": {"lattice_angstrom": [[4.336, 6.132, 0.0], [-13.008, 6.132, 0.0], [4.312, -4.113, 41.506]], "species": ["Zn", "Zn", "Zn", "Zn", "Zn", "Zn", "Zn", "Zn", "Zn", "Zn", "Zn", "Zn", "Zn", "Zn", "Zn", "Zn", "Zn", "Zn", "Zn", "Zn", "Zn", "Zn", "Zn", "Zn", "Zn", "Zn", "Zn", "Zn", "Zn", "Zn", "Zn", "Zn", "Zn", "Zn", "Zn", "Zn", "Ga", "Ga", "Ga", "Ga", "Sb", "Sb", "Sb", "Sb", "Sb", "Sb", "Sb", "Sb", "Ga", "Ga", "Ga", "Ga", "Ga", "Ga", "Ga", "Sb", "Ga", "Sb", "Sb", "Sb", "Sb", "Sb", "Sb", "Sb", "Ga", "Ga", "Ga", "Ga", "Sb", "Sb", "Sb", "Sb", "Ga", "Ga", "Ga", "Ga", "Sb", "Sb", "Sb", "Sb", "Ga", "Ga", "Ga", "Ga", "Sb", "Sb", "Sb", "Sb", "Ga", "Ga", "Ga", "Ga", "Sb", "Sb", "Sb", "Sb", "Ga", "Ga", "Ga", "Ga", "Sb", "Sb", "Sb", "Sb", "Ga", "Ga", "Ga", "Ga", "Sb", "Sb", "Sb", "Ga", "Ga", "Sb", "Ga", "Ga", "Ga", "Ga", "Ga", "Sb", "Ga", "Sb", "Sb", "Sb", "Sb", "Sb", "Sb", "Sb", "Ga", "Ga", "Ga", "Ga", "Zn", "Zn", "Zn", "Zn", "Zn", "Zn", "Zn", "Zn", "Zn", "Zn", "Zn", "Zn", "Zn", "Zn", "Zn", "Zn", "Zn", "Zn", "Zn", "Zn", "Zn", "Zn", "Zn", "Zn", "Zn", "Zn", "Zn", "Zn", "Zn", "Zn", "Zn", "Zn", "Zn", "Zn", "Zn", "Zn", "Zn", "Zn", "Zn", "Zn", "Zn", "Zn", "Zn", "Zn", "Zn", "Zn", "Zn", "Zn", "Zn", "Zn", "Zn", "Zn", "Zn", "Zn", "Zn", "Zn", "Zn", "Zn", "Zn", "Zn", "Zn", "Zn", "Zn", "Zn", "Zn", "Zn", "Zn", "Zn", "Zn", "Zn", "Zn", "Zn"], "cartesian_positions_angstrom": [[-5.127, 8.848, -17.558], [-11.843, 7.275, -17.442], [1.332, 5.559, -17.189], [0.186, 8.033, -17.377], [-2.62, 3.922, -17.118], [-1.472, 1.537, -17.37], [-7.727, 8.984, -17.438], [-10.476, 9.352, -17.073], [-8.914, 11.325, -16.957], [-5.33, 4.419, -17.085], [-9.21, 6.99, -16.942], [-3.833, 6.395, -16.927], [-7.997, 4.668, -16.715], [-1.202, 5.966, -16.714], [-2.395, 8.464, -16.924], [-6.309, 11.013, -16.657], [-6.474, 6.894, -16.48], [-0.058, 3.467, -16.393], [-0.199, 0.909, -15.118], [-4.218, 8.207, -15.049], [2.683, 4.906, -14.577], [-4.037, 3.358, -14.945], [-10.544, 6.653, -14.687], [-9.028, 8.744, -14.934], [-1.148, 7.482, -14.607], [1.444, 7.172, -14.905], [-2.581, 5.353, -14.284], [-5.128, 5.72, -14.507], [-6.614, 8.55, -14.214], [-7.744, 6.2, -14.358], [0.066, 5.072, -14.195], [1.339, 2.8, -14.136], [-6.658, 3.682, -14.294], [-1.458, 3.025, -14.056], [-5.026, 10.45, -13.998], [-7.787, 10.826, -14.113], [-4.263, 6.157, -12.079], [-8.63, 12.077, -12.027], [0.025, 6.264, -11.971], [-8.842, 6.055, -11.971], [-2.182, 7.867, -12.031], [-2.017, 1.532, -11.896], [-10.947, 7.709, -11.844], [-6.558, 7.519, -11.797], [-4.26, 4.628, -9.859], [0.005, 4.68, -9.79], [-8.732, 4.556, -9.78], [-8.671, 10.7, -9.75], [-2.104, 3.079, -9.756], [-6.47, 3.158, -9.772], [2.141, 3.114, -9.704], [-6.549, 9.139, -9.691], [-4.304, 6.112, -7.63], [-8.695, 6.112, -7.608], [0.006, 6.154, -7.589], [-2.158, 7.698, -7.619], [-8.678, 12.256, -7.597], [-2.156, 1.549, -7.584], [-10.855, 7.662, -7.576], [-6.501, 7.61, -7.549], [-8.672, 4.599, -5.42], [-4.336, 4.599, -5.42], [-8.672, 10.731, -5.42], [0.0, 4.599, -5.42], [-6.504, 9.198, -5.42], [-6.504, 3.066, -5.42], [-10.84, 9.198, -5.42], [-2.168, 3.066, -5.42], [-6.504, 7.665, -3.252], [-2.168, 7.665, -3.252], [-10.84, 7.665, -3.252], [-2.168, 1.533, -3.252], [-8.672, 6.132, -3.252], [-4.336, 6.132, -3.252], [0.0, 0.0, -3.252], [0.0, 6.132, -3.252], [-8.672, 4.599, -1.084], [-4.336, 4.599, -1.084], [-8.672, 10.731, -1.084], [0.0, 4.599, -1.084], [-6.504, 9.198, -1.084], [-6.504, 3.066, -1.084], [-10.84, 9.198, -1.084], [-2.168, 3.066, -1.084], [-6.504, 7.665, 1.084], [-2.168, 7.665, 1.084], [-10.84, 7.665, 1.084], [-2.168, 1.533, 1.084], [-8.672, 6.132, 1.084], [-4.336, 6.132, 1.084], [-13.008, 6.132, 1.084], [0.0, 6.132, 1.084], [-8.672, 4.599, 3.252], [-4.336, 4.599, 3.252], [-8.672, 10.731, 3.252], [0.0, 4.599, 3.252], [-6.504, 9.198, 3.252], [-6.504, 3.066, 3.252], [2.168, 3.066, 3.252], [-2.168, 3.066, 3.252], [-6.504, 7.665, 5.42], [-2.168, 7.665, 5.42], [-10.84, 7.665, 5.42], [-2.168, 1.533, 5.42], [-8.672, 6.132, 5.42], [-4.336, 6.132, 5.42], [-13.008, 6.132, 5.42], [0.0, 6.132, 5.42], [-8.66, 10.717, 7.564], [-8.681, 4.579, 7.574], [0.004, 4.601, 7.584], [-2.18, 3.091, 7.58], [-10.833, 9.191, 7.604], [-4.357, 4.613, 7.602], [-6.505, 9.167, 7.615], [-2.175, 9.179, 7.625], [0.012, 0.032, 9.678], [0.009, 6.175, 9.719], [-8.689, 6.105, 9.738], [-2.144, 1.542, 9.73], [-4.379, 6.155, 9.777], [-10.83, 7.67, 9.79], [-6.558, 7.67, 9.824], [-2.185, 7.648, 9.83], [-8.706, 4.508, 11.875], [-8.736, 10.896, 11.898], [0.072, 4.665, 11.901], [-4.317, 4.545, 11.904], [-2.106, 3.061, 11.913], [-10.795, 9.186, 11.991], [-6.639, 9.206, 12.033], [-2.145, 9.093, 12.093], [3.43, 6.344, 14.029], [-7.244, 7.847, 14.096], [-2.08, 7.183, 14.101], [0.702, 6.662, 14.149], [-8.748, 5.818, 14.149], [-9.934, 8.159, 14.193], [-3.61, 5.232, 14.395], [-2.12, 2.513, 14.431], [-0.99, 4.798, 14.442], [0.527, 2.291, 14.491], [-6.255, 5.582, 14.896], [-4.804, 2.94, 14.518], [-5.799, 9.871, 14.825], [-3.168, 9.547, 14.688], [-4.686, 7.52, 14.713], [1.928, 4.451, 14.878], [-11.256, 6.084, 14.896], [-8.411, 10.133, 14.829], [-8.578, 7.157, 16.463], [-0.613, 6.14, 16.716], [-4.736, 4.457, 16.79], [-2.09, 4.091, 16.764], [0.549, 3.718, 16.975], [-0.892, 1.656, 16.784], [-3.483, 2.013, 16.839], [-3.262, 6.499, 17.015], [-8.398, 11.62, 17.065], [-1.796, 8.493, 16.962], [-4.473, 8.881, 17.024], [-7.408, 4.832, 17.223], [-11.26, 7.519, 17.197], [-9.788, 9.504, 17.041], [-7.153, 9.183, 17.187], [-5.951, 6.861, 17.341], [-10.008, 5.174, 17.298], [2.01, 5.768, 17.31], [-6.131, 5.398, 19.642], [-4.608, 7.381, 19.64], [-7.328, 7.792, 19.536], [-9.965, 8.16, 19.439], [0.391, 2.4, 19.593], [-3.186, 9.443, 19.391], [-5.877, 9.831, 19.559], [-8.569, 10.228, 19.392], [1.79, 4.495, 19.781], [-0.783, 4.738, 19.164], [-3.43, 5.05, 19.229], [-8.751, 5.734, 19.634], [-11.411, 6.132, 19.555], [3.27, 6.512, 19.555], [0.599, 6.838, 19.268], [-1.992, 7.092, 19.636], [-2.254, 2.698, 19.413], [-4.892, 3.02, 19.292], [-4.617, 4.462, 21.598], [-3.178, 6.545, 22.128], [-5.879, 6.812, 22.147], [-8.633, 7.184, 21.832], [-11.231, 7.526, 22.294], [-1.695, 8.561, 21.962], [-4.47, 8.889, 21.762], [-7.162, 9.2, 21.885], [-9.803, 9.548, 21.825], [0.618, 3.751, 22.016], [-2.02, 4.13, 21.636], [-7.382, 4.822, 22.019], [-10.062, 5.159, 22.014], [-8.393, 11.648, 21.795], [1.973, 5.868, 22.247], [-0.507, 6.219, 21.675], [-0.9, 1.769, 22.047], [-3.453, 2.154, 22.453]]}, "structure_relaxed_in_r2scan": {"lattice_angstrom": [[4.336, 6.132, 0.0], [-13.008, 6.132, 0.0], [4.293, -4.051, 41.3]], "species": ["Zn", "Zn", "Zn", "Zn", "Zn", "Zn", "Zn", "Zn", "Zn", "Zn", "Zn", "Zn", "Zn", "Zn", "Zn", "Zn", "Zn", "Zn", "Zn", "Zn", "Zn", "Zn", "Zn", "Zn", "Zn", "Zn", "Zn", "Zn", "Zn", "Zn", "Zn", "Zn", "Zn", "Zn", "Zn", "Zn", "Ga", "Ga", "Ga", "Ga", "Sb", "Sb", "Sb", "Sb", "Sb", "Sb", "Sb", "Sb", "Ga", "Ga", "Ga", "Ga", "Ga", "Ga", "Ga", "Sb", "Ga", "Sb", "Sb", "Sb", "Sb", "Sb", "Sb", "Sb", "Ga", "Ga", "Ga", "Ga", "Sb", "Sb", "Sb", "Sb", "Ga", "Ga", "Ga", "Ga", "Sb", "Sb", "Sb", "Sb", "Ga", "Ga", "Ga", "Ga", "Sb", "Sb", "Sb", "Sb", "Ga", "Ga", "Ga", "Ga", "Sb", "Sb", "Sb", "Sb", "Ga", "Ga", "Ga", "Ga", "Sb", "Sb", "Sb", "Sb", "Ga", "Ga", "Ga", "Ga", "Sb", "Sb", "Sb", "Ga", "Ga", "Sb", "Ga", "Ga", "Ga", "Ga", "Ga", "Sb", "Ga", "Sb", "Sb", "Sb", "Sb", "Sb", "Sb", "Sb", "Ga", "Ga", "Ga", "Ga", "Zn", "Zn", "Zn", "Zn", "Zn", "Zn", "Zn", "Zn", "Zn", "Zn", "Zn", "Zn", "Zn", "Zn", "Zn", "Zn", "Zn", "Zn", "Zn", "Zn", "Zn", "Zn", "Zn", "Zn", "Zn", "Zn", "Zn", "Zn", "Zn", "Zn", "Zn", "Zn", "Zn", "Zn", "Zn", "Zn", "Zn", "Zn", "Zn", "Zn", "Zn", "Zn", "Zn", "Zn", "Zn", "Zn", "Zn", "Zn", "Zn", "Zn", "Zn", "Zn", "Zn", "Zn", "Zn", "Zn", "Zn", "Zn", "Zn", "Zn", "Zn", "Zn", "Zn", "Zn", "Zn", "Zn", "Zn", "Zn", "Zn", "Zn", "Zn", "Zn"], "cartesian_positions_angstrom": [[-5.03, 8.779, -17.342], [-11.841, 7.343, -17.239], [1.36, 5.571, -17.233], [0.192, 8.029, -17.19], [-2.647, 3.924, -17.137], [-1.496, 1.547, -17.24], [-7.637, 9.043, -17.182], [-10.432, 9.376, -17.068], [-8.89, 11.366, -17.064], [-5.3, 4.385, -17.069], [-9.1, 7.033, -16.929], [-3.813, 6.385, -17.01], [-7.93, 4.718, -16.996], [-1.225, 5.961, -17.043], [-2.406, 8.492, -16.795], [-6.224, 11.119, -17.07], [-6.421, 6.822, -16.489], [-0.064, 3.525, -16.543], [-0.225, 0.843, -15.021], [-4.156, 8.04, -14.912], [2.627, 4.838, -14.799], [-4.053, 3.289, -14.907], [-10.592, 6.568, -14.841], [-9.105, 8.725, -14.887], [-1.142, 7.367, -14.715], [1.456, 7.124, -14.94], [-2.551, 5.284, -14.643], [-5.125, 5.613, -14.426], [-6.662, 8.515, -14.251], [-7.708, 6.08, -14.369], [0.059, 5.036, -14.177], [1.304, 2.763, -14.133], [-6.631, 3.583, -14.132], [-1.468, 3.018, -13.995], [-5.096, 10.424, -14.021], [-7.818, 10.781, -14.06], [-4.273, 6.23, -12.061], [-8.595, 12.086, -11.978], [0.034, 6.322, -11.986], [-8.85, 6.038, -11.97], [-2.172, 7.909, -11.976], [-1.998, 1.536, -11.849], [-10.928, 7.72, -11.834], [-6.601, 7.531, -11.786], [-4.279, 4.649, -9.859], [0.0, 4.709, -9.803], [-8.748, 4.546, -9.768], [-8.69, 10.71, -9.712], [-2.117, 3.117, -9.723], [-6.48, 3.169, -9.722], [2.123, 3.129, -9.688], [-6.579, 9.146, -9.667], [-4.306, 6.117, -7.625], [-8.71, 6.113, -7.606], [0.004, 6.161, -7.586], [-2.16, 7.7, -7.602], [-8.684, 12.272, -7.574], [-2.159, 1.558, -7.583], [-10.86, 7.673, -7.576], [-6.51, 7.603, -7.548], [-8.672, 4.599, -5.42], [-4.336, 4.599, -5.42], [-8.672, 10.731, -5.42], [0.0, 4.599, -5.42], [-6.504, 9.198, -5.42], [-6.504, 3.066, -5.42], [-10.84, 9.198, -5.42], [-2.168, 3.066, -5.42], [-6.504, 7.665, -3.252], [-2.168, 7.665, -3.252], [-10.84, 7.665, -3.252], [-2.168, 1.533, -3.252], [-8.672, 6.132, -3.252], [-4.336, 6.132, -3.252], [0.0, 0.0, -3.252], [0.0, 6.132, -3.252], [-8.672, 4.599, -1.084], [-4.336, 4.599, -1.084], [-8.672, 10.731, -1.084], [0.0, 4.599, -1.084], [-6.504, 9.198, -1.084], [-6.504, 3.066, -1.084], [-10.84, 9.198, -1.084], [-2.168, 3.066, -1.084], [-6.504, 7.665, 1.084], [-2.168, 7.665, 1.084], [-10.84, 7.665, 1.084], [-2.168, 1.533, 1.084], [-8.672, 6.132, 1.084], [-4.336, 6.132, 1.084], [-13.008, 6.132, 1.084], [0.0, 6.132, 1.084], [-8.672, 4.599, 3.252], [-4.336, 4.599, 3.252], [-8.672, 10.731, 3.252], [0.0, 4.599, 3.252], [-6.504, 9.198, 3.252], [-6.504, 3.066, 3.252], [2.168, 3.066, 3.252], [-2.168, 3.066, 3.252], [-6.504, 7.665, 5.42], [-2.168, 7.665, 5.42], [-10.84, 7.665, 5.42], [-2.168, 1.533, 5.42], [-8.672, 6.132, 5.42], [-4.336, 6.132, 5.42], [-13.008, 6.132, 5.42], [0.0, 6.132, 5.42], [-8.641, 10.721, 7.554], [-8.667, 4.575, 7.573], [0.024, 4.609, 7.598], [-2.167, 3.099, 7.583], [-10.816, 9.201, 7.598], [-4.347, 4.616, 7.601], [-6.497, 9.164, 7.613], [-2.163, 9.177, 7.625], [0.044, 0.057, 9.636], [0.034, 6.18, 9.742], [-8.666, 6.104, 9.723], [-2.111, 1.56, 9.738], [-4.368, 6.158, 9.765], [-10.795, 7.683, 9.78], [-6.542, 7.68, 9.829], [-2.166, 7.641, 9.825], [-8.684, 4.494, 11.862], [-8.714, 10.961, 11.867], [0.128, 4.659, 11.93], [-4.325, 4.549, 11.882], [-2.099, 3.101, 11.918], [-10.712, 9.189, 12.005], [-6.641, 9.245, 12.039], [-2.123, 9.073, 12.104], [3.486, 6.284, 14.034], [-7.22, 7.847, 14.088], [-2.122, 7.218, 14.11], [0.745, 6.61, 14.132], [-8.744, 5.819, 14.141], [-9.928, 8.121, 14.198], [-3.625, 5.241, 14.378], [-2.05, 2.451, 14.445], [-1.048, 4.827, 14.491], [0.521, 2.142, 14.789], [-6.23, 5.578, 14.853], [-4.746, 2.886, 14.648], [-5.783, 9.858, 14.94], [-3.178, 9.567, 14.762], [-4.666, 7.525, 14.859], [2.002, 4.356, 14.827], [-11.23, 6.036, 14.932], [-8.403, 10.068, 14.978], [-8.605, 7.199, 16.582], [-0.668, 6.171, 16.898], [-4.766, 4.469, 16.772], [-2.153, 4.104, 16.764], [0.494, 3.797, 16.818], [-0.945, 1.756, 17.118], [-3.565, 2.077, 17.093], [-3.309, 6.506, 17.091], [-8.409, 11.671, 17.102], [-1.846, 8.526, 17.075], [-4.502, 8.909, 17.12], [-7.413, 4.839, 17.16], [-11.246, 7.555, 17.168], [-9.811, 9.562, 17.182], [-7.169, 9.216, 17.23], [-5.986, 6.874, 17.233], [-10.019, 5.197, 17.294], [1.957, 5.823, 17.137], [-6.062, 5.372, 19.527], [-4.59, 7.4, 19.521], [-7.29, 7.761, 19.47], [-9.927, 8.112, 19.457], [0.419, 2.33, 19.498], [-3.144, 9.446, 19.396], [-5.825, 9.805, 19.51], [-8.493, 10.169, 19.469], [1.856, 4.383, 19.541], [-0.769, 4.667, 19.212], [-3.42, 5.004, 19.294], [-8.693, 5.708, 19.546], [-11.377, 6.078, 19.536], [3.299, 6.42, 19.455], [0.652, 6.736, 19.382], [-1.954, 7.041, 19.474], [-2.234, 2.649, 19.509], [-4.87, 2.981, 19.458], [-4.733, 4.462, 21.742], [-3.277, 6.511, 21.888], [-5.95, 6.824, 21.857], [-8.647, 7.171, 21.758], [-11.289, 7.508, 21.872], [-1.826, 8.556, 21.862], [-4.512, 8.876, 21.758], [-7.19, 9.215, 21.784], [-9.874, 9.56, 21.899], [0.542, 3.774, 21.765], [-2.093, 4.134, 21.71], [-7.419, 4.803, 21.893], [-10.064, 5.135, 21.897], [-8.418, 11.603, 21.784], [1.946, 5.828, 22.042], [-0.632, 6.198, 21.717], [-0.925, 1.749, 21.926], [-3.532, 2.11, 21.952]]}}, {"contact_face": "(10-10)", "contact_strains_percent": [-1.4, -4.8], "area_angstrom2": 106.4, "formula": "Ga47Sb48Zn108", "electron_barrier_eV": 0.46, "hole_barrier_eV": 0.08, "interface_energy_J_per_m2": 0.7, "k_mesh": [4, 2, 1], "largest_force_eV_per_angstrom": 0.041, "relaxation_settled": true, "thickest_mixed_layer_angstrom": 0.0, "contact_atoms": 108, "contact_atoms_over_3.6_angstrom_from_the_semiconductors": 78, "structure_from_the_learned_potential": {"lattice_angstrom": [[4.336, 6.132, 0.0], [-13.008, 6.132, 0.0], [-0.323, -1.269, 41.329]], "species": ["Zn", "Zn", "Zn", "Zn", "Zn", "Zn", "Zn", "Zn", "Zn", "Zn", "Zn", "Zn", "Zn", "Zn", "Zn", "Zn", "Zn", "Zn", "Zn", "Zn", "Zn", "Zn", "Zn", "Zn", "Zn", "Zn", "Zn", "Zn", "Zn", "Zn", "Zn", "Zn", "Zn", "Zn", "Zn", "Zn", "Sb", "Ga", "Ga", "Ga", "Sb", "Sb", "Sb", "Sb", "Sb", "Ga", "Sb", "Sb", "Ga", "Ga", "Ga", "Ga", "Ga", "Sb", "Ga", "Ga", "Sb", "Sb", "Sb", "Sb", "Sb", "Sb", "Sb", "Ga", "Ga", "Ga", "Ga", "Sb", "Sb", "Sb", "Sb", "Ga", "Ga", "Ga", "Ga", "Sb", "Sb", "Sb", "Sb", "Ga", "Ga", "Ga", "Ga", "Sb", "Sb", "Sb", "Sb", "Ga", "Ga", "Ga", "Ga", "Sb", "Sb", "Sb", "Sb", "Ga", "Ga", "Ga", "Ga", "Sb", "Sb", "Sb", "Sb", "Ga", "Ga", "Ga", "Ga", "Sb", "Sb", "Sb", "Ga", "Sb", "Ga", "Ga", "Ga", "Ga", "Ga", "Ga", "Ga", "Sb", "Sb", "Sb", "Sb", "Sb", "Sb", "Sb", "Sb", "Ga", "Ga", "Ga", "Ga", "Zn", "Zn", "Zn", "Zn", "Zn", "Zn", "Zn", "Zn", "Zn", "Zn", "Zn", "Zn", "Zn", "Zn", "Zn", "Zn", "Zn", "Zn", "Zn", "Zn", "Zn", "Zn", "Zn", "Zn", "Zn", "Zn", "Zn", "Zn", "Zn", "Zn", "Zn", "Zn", "Zn", "Zn", "Zn", "Zn", "Zn", "Zn", "Zn", "Zn", "Zn", "Zn", "Zn", "Zn", "Zn", "Zn", "Zn", "Zn", "Zn", "Zn", "Zn", "Zn", "Zn", "Zn", "Zn", "Zn", "Zn", "Zn", "Zn", "Zn", "Zn", "Zn", "Zn", "Zn", "Zn", "Zn", "Zn", "Zn", "Zn", "Zn", "Zn", "Zn"], "cartesian_positions_angstrom": [[0.478, 5.346, -17.088], [-8.594, 8.733, -17.275], [-8.842, 4.296, -16.895], [-3.581, 3.491, -17.152], [0.333, 0.865, -16.886], [3.266, 4.942, -17.021], [-2.357, 1.238, -16.581], [1.814, 2.905, -16.949], [-7.17, 10.718, -16.512], [-5.983, 8.393, -16.869], [-7.323, 6.276, -16.688], [-4.689, 5.902, -16.734], [-0.66, 7.635, -16.422], [-0.947, 3.252, -17.157], [-2.132, 5.573, -16.589], [-3.289, 8.008, -16.625], [-9.994, 6.702, -16.484], [-6.144, 3.855, -16.414], [3.362, 6.449, -14.508], [-7.602, 7.97, -14.675], [0.741, 6.822, -14.299], [-4.859, 7.507, -14.632], [0.266, 2.499, -14.756], [-8.684, 5.606, -14.399], [1.797, 4.497, -14.724], [-11.392, 6.081, -14.269], [-3.447, 5.138, -14.303], [-10.131, 8.323, -14.322], [-0.811, 4.88, -14.36], [-4.93, 2.923, -14.13], [-6.053, 5.311, -14.15], [-5.911, 9.795, -13.971], [-2.237, 2.878, -14.014], [-3.243, 9.379, -14.078], [-8.615, 10.249, -13.976], [-0.133, 6.071, -12.018], [-2.194, 7.784, -12.043], [-4.362, 6.161, -12.029], [-8.606, 12.175, -11.956], [-8.58, 6.195, -11.908], [-6.45, 7.856, -11.885], [-2.182, 1.373, -11.808], [-10.804, 7.656, -11.81], [-0.055, 4.613, -9.848], [-4.334, 4.602, -9.837], [-2.158, 9.185, -9.785], [-8.667, 10.706, -9.748], [-8.607, 4.637, -9.75], [-2.175, 3.055, -9.734], [2.12, 3.123, -9.692], [-6.45, 9.275, -9.659], [-0.016, 6.093, -7.63], [-4.31, 6.108, -7.623], [-2.157, 7.666, -7.603], [4.323, 6.142, -7.592], [-8.656, 6.154, -7.58], [-2.194, 1.518, -7.576], [-6.471, 7.66, -7.568], [-10.845, 7.664, -7.575], [-8.672, 4.599, -5.42], [-4.336, 4.599, -5.42], [-8.672, 10.731, -5.42], [0.0, 4.599, -5.42], [-6.504, 9.198, -5.42], [-6.504, 3.066, -5.42], [-10.84, 9.198, -5.42], [-2.168, 3.066, -5.42], [-6.504, 7.665, -3.252], [-2.168, 7.665, -3.252], [-10.84, 7.665, -3.252], [-2.168, 1.533, -3.252], [-8.672, 6.132, -3.252], [-4.336, 6.132, -3.252], [0.0, 0.0, -3.252], [0.0, 6.132, -3.252], [-8.672, 4.599, -1.084], [-4.336, 4.599, -1.084], [-8.672, 10.731, -1.084], [0.0, 4.599, -1.084], [-6.504, 9.198, -1.084], [-6.504, 3.066, -1.084], [-10.84, 9.198, -1.084], [-2.168, 3.066, -1.084], [-6.504, 7.665, 1.084], [-2.168, 7.665, 1.084], [-10.84, 7.665, 1.084], [-2.168, 1.533, 1.084], [-8.672, 6.132, 1.084], [-4.336, 6.132, 1.084], [-13.008, 6.132, 1.084], [0.0, 6.132, 1.084], [-8.672, 4.599, 3.252], [-4.336, 4.599, 3.252], [-8.672, 10.731, 3.252], [0.0, 4.599, 3.252], [-6.504, 9.198, 3.252], [-6.504, 3.066, 3.252], [2.168, 3.066, 3.252], [-2.168, 3.066, 3.252], [-6.504, 7.665, 5.42], [-2.168, 7.665, 5.42], [-10.84, 7.665, 5.42], [-2.168, 1.533, 5.42], [-8.672, 6.132, 5.42], [-4.336, 6.132, 5.42], [-13.008, 6.132, 5.42], [0.0, 6.132, 5.42], [0.012, 4.588, 7.566], [-4.332, 4.602, 7.587], [-8.68, 10.715, 7.577], [-2.178, 9.217, 7.586], [-8.693, 4.608, 7.594], [-2.16, 3.059, 7.605], [-10.842, 9.171, 7.613], [-6.513, 9.18, 7.623], [0.019, 6.152, 9.692], [-4.329, 6.174, 9.728], [-8.69, 12.241, 9.739], [-8.72, 6.165, 9.754], [-2.139, 7.667, 9.739], [-2.16, 1.541, 9.794], [-6.525, 7.648, 9.824], [-10.899, 7.679, 9.825], [-8.708, 10.652, 11.879], [-0.044, 4.776, 11.918], [-4.247, 4.644, 11.902], [-8.657, 4.523, 11.854], [-6.443, 3.049, 11.921], [-2.087, 3.052, 12.002], [2.047, 3.081, 12.033], [-6.499, 9.096, 12.081], [-0.884, 6.326, 14.047], [-11.629, 7.899, 14.09], [-6.496, 7.263, 14.088], [-8.783, 11.97, 14.153], [-3.636, 6.653, 14.184], [-3.826, 2.254, 14.63], [-1.295, 2.032, 14.204], [-10.639, 5.651, 14.859], [-8.058, 5.335, 14.321], [-2.099, 8.618, 14.427], [-10.181, 9.913, 14.909], [-5.452, 4.88, 14.311], [-4.821, 9.107, 14.413], [-9.063, 7.6, 14.739], [-7.547, 9.618, 14.747], [0.234, 3.983, 14.995], [1.741, 6.086, 14.992], [-2.378, 4.412, 14.863], [-1.028, 7.938, 16.937], [0.036, 1.126, 16.471], [-9.133, 4.539, 16.698], [-5.069, 6.228, 16.609], [-3.608, 8.252, 16.824], [-1.209, 3.498, 17.23], [-7.595, 6.474, 17.37], [-6.565, 4.188, 16.532], [-7.453, 11.054, 17.23], [-8.853, 8.964, 17.085], [-3.899, 3.828, 16.866], [2.974, 5.276, 17.449], [-10.352, 6.953, 17.218], [0.2, 5.581, 17.13], [-2.635, 1.47, 17.186], [1.461, 3.139, 17.354], [-6.231, 8.548, 16.883], [-2.479, 5.883, 17.165], [-3.755, 6.934, 19.296], [0.051, 4.151, 19.542], [-8.963, 7.501, 19.429], [-5.234, 4.829, 18.976], [-1.324, 2.064, 19.457], [-10.388, 5.432, 19.57], [-2.315, 8.966, 19.845], [1.522, 6.186, 19.606], [-7.464, 9.525, 19.4], [-6.293, 7.224, 19.724], [-2.663, 4.621, 19.918], [-11.674, 7.841, 19.662], [-7.724, 5.131, 19.735], [-4.025, 2.532, 19.38], [-8.722, 11.903, 19.775], [-4.841, 9.272, 19.112], [-1.146, 6.577, 19.34], [-10.231, 9.908, 19.687], [-4.873, 6.08, 21.646], [-1.15, 3.479, 21.898], [-10.189, 6.819, 21.836], [-6.375, 4.077, 22.362], [-2.572, 1.412, 21.852], [-7.25, 10.888, 22.329], [-3.504, 8.138, 22.275], [0.266, 5.536, 21.931], [-8.703, 8.908, 21.688], [-7.506, 6.434, 22.082], [-3.799, 3.784, 22.104], [-12.862, 7.182, 22.007], [-9.003, 4.401, 21.919], [-0.918, 7.837, 21.782], [-10.02, 11.31, 22.124], [-6.129, 8.52, 22.182], [-2.325, 5.835, 22.503], [-11.455, 9.258, 22.03]]}, "structure_relaxed_in_r2scan": {"lattice_angstrom": [[4.336, 6.132, 0.0], [-13.008, 6.132, 0.0], [-0.267, -1.227, 41.036]], "species": ["Zn", "Zn", "Zn", "Zn", "Zn", "Zn", "Zn", "Zn", "Zn", "Zn", "Zn", "Zn", "Zn", "Zn", "Zn", "Zn", "Zn", "Zn", "Zn", "Zn", "Zn", "Zn", "Zn", "Zn", "Zn", "Zn", "Zn", "Zn", "Zn", "Zn", "Zn", "Zn", "Zn", "Zn", "Zn", "Zn", "Sb", "Ga", "Ga", "Ga", "Sb", "Sb", "Sb", "Sb", "Sb", "Ga", "Sb", "Sb", "Ga", "Ga", "Ga", "Ga", "Ga", "Sb", "Ga", "Ga", "Sb", "Sb", "Sb", "Sb", "Sb", "Sb", "Sb", "Ga", "Ga", "Ga", "Ga", "Sb", "Sb", "Sb", "Sb", "Ga", "Ga", "Ga", "Ga", "Sb", "Sb", "Sb", "Sb", "Ga", "Ga", "Ga", "Ga", "Sb", "Sb", "Sb", "Sb", "Ga", "Ga", "Ga", "Ga", "Sb", "Sb", "Sb", "Sb", "Ga", "Ga", "Ga", "Ga", "Sb", "Sb", "Sb", "Sb", "Ga", "Ga", "Ga", "Ga", "Sb", "Sb", "Sb", "Ga", "Sb", "Ga", "Ga", "Ga", "Ga", "Ga", "Ga", "Ga", "Sb", "Sb", "Sb", "Sb", "Sb", "Sb", "Sb", "Sb", "Ga", "Ga", "Ga", "Ga", "Zn", "Zn", "Zn", "Zn", "Zn", "Zn", "Zn", "Zn", "Zn", "Zn", "Zn", "Zn", "Zn", "Zn", "Zn", "Zn", "Zn", "Zn", "Zn", "Zn", "Zn", "Zn", "Zn", "Zn", "Zn", "Zn", "Zn", "Zn", "Zn", "Zn", "Zn", "Zn", "Zn", "Zn", "Zn", "Zn", "Zn", "Zn", "Zn", "Zn", "Zn", "Zn", "Zn", "Zn", "Zn", "Zn", "Zn", "Zn", "Zn", "Zn", "Zn", "Zn", "Zn", "Zn", "Zn", "Zn", "Zn", "Zn", "Zn", "Zn", "Zn", "Zn", "Zn", "Zn", "Zn", "Zn", "Zn", "Zn", "Zn", "Zn", "Zn", "Zn"], "cartesian_positions_angstrom": [[0.468, 5.301, -16.914], [-8.644, 8.717, -17.038], [-8.878, 4.316, -16.886], [-3.565, 3.57, -16.93], [0.303, 0.853, -16.832], [3.191, 4.944, -16.935], [-2.379, 1.209, -16.805], [1.748, 2.901, -16.868], [-7.2, 10.756, -16.75], [-6.046, 8.433, -16.888], [-7.362, 6.303, -16.56], [-4.73, 5.944, -16.741], [-0.715, 7.68, -16.744], [-0.957, 3.24, -16.905], [-2.156, 5.655, -16.571], [-3.343, 8.043, -16.676], [-10.041, 6.683, -16.506], [-6.22, 3.899, -16.498], [3.301, 6.455, -14.527], [-7.578, 8.012, -14.62], [0.634, 6.778, -14.564], [-4.919, 7.581, -14.692], [0.315, 2.416, -14.672], [-8.726, 5.66, -14.313], [1.806, 4.457, -14.606], [-11.425, 6.073, -14.343], [-3.446, 5.033, -14.332], [-10.099, 8.308, -14.265], [-0.831, 4.759, -14.368], [-4.967, 2.887, -14.271], [-6.063, 5.318, -14.242], [-5.935, 9.831, -13.842], [-2.271, 2.763, -13.986], [-3.274, 9.414, -14.093], [-8.629, 10.256, -13.865], [-0.062, 6.088, -12.08], [-2.159, 7.776, -12.125], [-4.351, 6.165, -12.105], [-8.571, 12.15, -11.928], [-8.533, 6.218, -11.82], [-6.415, 7.874, -11.81], [-2.14, 1.345, -11.76], [-10.776, 7.627, -11.751], [-0.048, 4.635, -9.872], [-4.305, 4.594, -9.885], [-2.127, 9.153, -9.821], [-8.663, 10.692, -9.713], [-8.566, 4.617, -9.715], [-2.136, 3.053, -9.72], [2.106, 3.133, -9.674], [-6.436, 9.293, -9.595], [-0.008, 6.086, -7.635], [-4.291, 6.088, -7.645], [-2.142, 7.662, -7.615], [4.32, 6.152, -7.58], [-8.642, 6.165, -7.571], [-2.196, 1.525, -7.569], [-6.445, 7.648, -7.548], [-10.839, 7.665, -7.574], [-8.672, 4.599, -5.42], [-4.336, 4.599, -5.42], [-8.672, 10.731, -5.42], [0.0, 4.599, -5.42], [-6.504, 9.198, -5.42], [-6.504, 3.066, -5.42], [-10.84, 9.198, -5.42], [-2.168, 3.066, -5.42], [-6.504, 7.665, -3.252], [-2.168, 7.665, -3.252], [-10.84, 7.665, -3.252], [-2.168, 1.533, -3.252], [-8.672, 6.132, -3.252], [-4.336, 6.132, -3.252], [0.0, 0.0, -3.252], [0.0, 6.132, -3.252], [-8.672, 4.599, -1.084], [-4.336, 4.599, -1.084], [-8.672, 10.731, -1.084], [0.0, 4.599, -1.084], [-6.504, 9.198, -1.084], [-6.504, 3.066, -1.084], [-10.84, 9.198, -1.084], [-2.168, 3.066, -1.084], [-6.504, 7.665, 1.084], [-2.168, 7.665, 1.084], [-10.84, 7.665, 1.084], [-2.168, 1.533, 1.084], [-8.672, 6.132, 1.084], [-4.336, 6.132, 1.084], [-13.008, 6.132, 1.084], [0.0, 6.132, 1.084], [-8.672, 4.599, 3.252], [-4.336, 4.599, 3.252], [-8.672, 10.731, 3.252], [0.0, 4.599, 3.252], [-6.504, 9.198, 3.252], [-6.504, 3.066, 3.252], [2.168, 3.066, 3.252], [-2.168, 3.066, 3.252], [-6.504, 7.665, 5.42], [-2.168, 7.665, 5.42], [-10.84, 7.665, 5.42], [-2.168, 1.533, 5.42], [-8.672, 6.132, 5.42], [-4.336, 6.132, 5.42], [-13.008, 6.132, 5.42], [0.0, 6.132, 5.42], [0.008, 4.576, 7.553], [-4.348, 4.599, 7.591], [-8.692, 10.71, 7.575], [-2.205, 9.233, 7.572], [-8.718, 4.62, 7.619], [-2.172, 3.062, 7.606], [-10.851, 9.158, 7.619], [-6.53, 9.172, 7.637], [-0.001, 6.171, 9.637], [-4.382, 6.164, 9.729], [-8.717, 12.23, 9.73], [-8.753, 6.153, 9.805], [-2.18, 7.64, 9.685], [-2.175, 1.546, 9.794], [-6.561, 7.652, 9.861], [-10.929, 7.68, 9.844], [-8.753, 10.654, 11.881], [-0.107, 4.826, 11.878], [-4.31, 4.604, 11.88], [-8.701, 4.502, 11.924], [-6.495, 3.028, 11.841], [-2.125, 3.065, 12.018], [1.976, 3.119, 12.052], [-6.544, 9.08, 12.161], [-0.815, 6.319, 14.035], [-11.599, 7.921, 14.126], [-6.506, 7.3, 14.214], [-8.759, 11.984, 14.141], [-3.565, 6.653, 14.271], [-3.802, 2.236, 14.708], [-1.261, 2.047, 14.208], [-10.642, 5.674, 14.956], [-8.035, 5.328, 14.384], [-2.022, 8.626, 14.394], [-10.143, 9.91, 15.003], [-5.421, 4.914, 14.334], [-4.732, 9.058, 14.639], [-9.049, 7.589, 14.869], [-7.543, 9.646, 14.901], [0.259, 3.987, 15.043], [1.764, 6.091, 14.996], [-2.309, 4.432, 14.932], [-0.98, 7.936, 17.058], [0.082, 1.107, 16.505], [-9.095, 4.51, 16.8], [-5.002, 6.22, 16.696], [-3.551, 8.251, 17.106], [-1.158, 3.484, 17.226], [-7.626, 6.507, 17.164], [-6.504, 4.147, 16.54], [-7.403, 11.011, 17.263], [-8.835, 8.951, 17.187], [-3.858, 3.825, 16.872], [2.981, 5.256, 17.31], [-10.334, 6.93, 17.286], [0.225, 5.597, 17.144], [-2.59, 1.476, 17.18], [1.484, 3.132, 17.284], [-6.19, 8.554, 17.059], [-2.436, 5.882, 17.251], [-3.686, 6.814, 19.49], [0.165, 4.108, 19.501], [-8.908, 7.465, 19.457], [-5.126, 4.752, 19.086], [-1.273, 2.056, 19.461], [-10.369, 5.43, 19.551], [-2.219, 8.885, 19.624], [1.614, 6.151, 19.536], [-7.456, 9.506, 19.488], [-6.257, 7.118, 19.486], [-2.507, 4.462, 19.642], [-11.611, 7.834, 19.56], [-7.699, 5.076, 19.508], [-3.952, 2.439, 19.465], [-8.705, 11.937, 19.524], [-4.841, 9.204, 19.33], [-1.04, 6.5, 19.447], [-10.156, 9.889, 19.562], [-4.979, 6.164, 21.79], [-1.158, 3.495, 21.846], [-10.241, 6.856, 21.836], [-6.433, 4.131, 22.145], [-2.577, 1.438, 21.817], [-7.353, 10.971, 21.929], [-3.521, 8.212, 21.992], [0.284, 5.543, 21.821], [-8.807, 8.941, 21.723], [-7.58, 6.499, 21.85], [-3.81, 3.824, 21.844], [-12.912, 7.229, 21.804], [-9.043, 4.477, 21.77], [-0.915, 7.891, 21.864], [-10.035, 11.338, 21.906], [-6.164, 8.588, 21.846], [-2.362, 5.848, 22.055], [-11.486, 9.288, 21.854]]}}], "notes_on_the_results": {"notes": ["in cell 3 the thin contact has sheared, changed its structure or lost its order, as most atoms in its middle have left its crystal's sites, and the interface energy includes what that gained", "the learned potential has this contact's own cell up to 12% from r²SCAN's, so its choice of cells, and the strain energy that the interface energy rests on, are less sure", "the calculated gap is 0.2 to 0.4 eV narrower than the measured one"]}, "run_times": ["structure search with the learned potential PET-MAD, 3 runs (203 to 224 atoms): 1,028 to 1,429 s each on 16 vCPUs (AMD EPYC, Intel Xeon).", "r²SCAN relaxation in our DFT code, 3 runs (203 to 224 atoms): 317 to 451 s each on 60 vCPUs (AMD EPYC, Intel Xeon).", "r²SCAN single point in our DFT code (224 atoms): 1,133 s on 60 vCPUs (Intel Xeon).", "r²SCAN single point in our DFT code, 2 runs (203 to 204 atoms): 135 to 209 s each on 60 vCPUs (Intel Xeon)."]}